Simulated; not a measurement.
{"fragment": "CFO", "formula": "COF", "face": "W(110)", "about": "Part of a network of reactions for the thermal atomic layer deposition of W on itself. The slab was cut from the crystal at rev-vdW-DF2's lattice (a = 3.172 Å), and is 6.7 Å thick, with its lowest 50% of atoms held. In rev-vdW-DF2's tests of this slab with Cl, CO and an adatom, a finer k-mesh than the energies' moved an energy of adsorption by up to 0.04 eV (2.1%), a wider cell (where the site was the same) by 0.010 eV (0.5%), and more held layers by 0.02 eV (0.8%), where the percentages are of those energies' mean size.", "method": "Plane-wave PAW DFT. rev-vdW-DF2 made the structures and vibrations, from starts that learned potentials proposed, and r²SCAN+rVV10, optB88-vdW and RPBE are single points on those structures. optB88-vdW is close kin to rev-vdW-DF2, so their agreement shows little, and RPBE has no dispersion, so it binds large fragments too weakly. A star marks what is adsorbed. Each fragment is alone in its cell on a clean face, where a film that grows is crowded and rough. Energies are electronic, with no zero-point energy unless they say so. The slab is W64, with its lowest 32 atoms held, in a cell of 1.14 nm² by 22.5 Å, with a dipole correction. Its k-mesh is 3×3 for structures and 3×3 for energies, which are extrapolated from a Gaussian smearing of 0.2 eV. Each energy had a search for lower electronic states. rev-vdW-DF2's also tested for a magnet, and the other methods have spin only where it found one. Free molecules and solids were relaxed in rev-vdW-DF2 too, in cells and meshes of their own, and each method has one cutoff for them and the slab. Atoms count as bonded within 1.22 times the sum of their covalent radii plus 0.1 Å, and hollows of different stacking aren't told apart. Wavenumbers are with the slab held still, so by the reduced mass the stretch of a bond to one of its atoms is too low, by up to about half where that atom is much the lighter.", "search": "The learned potential PET-MAD relaxed 112 starts, which were made by docking it at random sites. It then tried 64 changes to the lowest. Another learned potential relaxed 144 more starts. DFT relaxed 5 of the proposed structures.", "known_errors": ["Against 9 binding energies of H, O and small molecules on Ru, Rh and Ir, derived from measurements, the mean absolute error was 0.33 eV (29% of the mean size) in rev-vdW-DF2, 0.49 (43%) in r²SCAN+rVV10, 0.33 (29%) in optB88-vdW and 0.29 (25%) in RPBE. In rev-vdW-DF2, all of them were too strong. RPBE's error is mostly that of NH₃ and two alkanes, which it binds too weakly or not at all. In rev-vdW-DF2, 7 differences between them of over 0.2 eV (0.61 on average) were 25% off, and 100% had the right sign. So rev-vdW-DF2 missed our pass mark (0.2 eV and 25%, with differences under 50% off and 85% right in sign). Trends between faces are barely tested. No measured case had a halogen, a precursor or a large ligand, or was on Mo or a compound.", "A random 75 early fragments were searched again, about three times as hard and from another seed. In rev-vdW-DF2 that found a state over 0.1 eV lower (3% of a mean formation energy) in 6 of them, by at most 0.8 eV. The larger ones among them had had about 50 to 65 starts on PET-MAD, where later ones have 112."], "first_starts_that_became_something_else_on_PET-MAD": {"CO* + F*": 36}, "formation_energy_eV": {"reaction": "H2O(g) + CH4(g) + HF(g) → CFO* + 3.5 H2(g)", "rev-vdW-DF2": 0.72, "r²SCAN+rVV10": 0.74, "optB88-vdW": 0.68, "RPBE": 1.59, "range": "0.91 eV, 98% of their mean size (0.06 eV without RPBE)", "signs": "agree"}, "in_rev-vdW-DF2": {"bonded": "O to 2 W; C to 3 W", "bonds_to_the_slab_Å": {"O1–W(s)": [2.1, 2.17], "C2–W(s)": [2.14, 2.41, 2.47]}, "own_bonds_Å": {"O1–C2": 1.4, "C2–F3": 1.37}, "bader_charge_e": -1.24, "bader_charges_e": {"O1": -1.07, "C2": 0.46, "F3": -0.63}, "work_function_eV": {"clean": 5.02, "with_it": 5.22}, "d_band_centre_of_the_bonded_atoms_when_clean_eV": 0.0, "largest_move_of_a_slab_atom_Å": 0.11, "wavenumbers_cm-1": "102 153 204 302 320 434 612 897 1024", "poses_and_their_eV_above_it_on_the_structures_mesh": [["O to 2 W; C to 3 W", 0.0], ["O to 3 W; C to 3 W", 0.09], ["O to 2 W; C to 2 W", 0.13], ["O to 1 W; C to 2 W", 0.37]], "structure_Å": "O1 0.00 0.00 1.64; C2 1.40 0.00 1.55; F3 1.91 -0.35 2.77; W(s) 0.12 -1.39 0.07; W(s) -0.82 1.26 0.07; W(s) 2.83 -1.32 0.04; W(s) 2.03 1.35 0.03"}, "run_times": ["a search for a fragment's poses with the learned potential PET-MAD (67 atoms): 339 s on 16 vCPUs (Intel Xeon).", "relaxations with a learned potential, and not DFT (67 atoms): 19 s on one shared H100.", "rev-vdW-DF2 relaxation of a slab, 6 runs (64 to 67 atoms): 78 to 459 s each on 16 vCPUs (AMD EPYC, Intel Xeon).", "rev-vdW-DF2 single point on a slab, with a search for lower electronic states, 4 runs (64 to 67 atoms): 35 to 623 s each on 16 vCPUs (AMD EPYC, Intel Xeon).", "r²SCAN+rVV10 single point on a slab, with a search for lower electronic states, 2 runs (64 to 67 atoms): 167 to 196 s each on 16 vCPUs (AMD EPYC, Intel Xeon).", "optB88-vdW single point on a slab, with a search for lower electronic states, 2 runs (64 to 67 atoms): 75 to 183 s each on 16 vCPUs (AMD EPYC, Intel Xeon).", "RPBE single point on a slab, with a search for lower electronic states, 2 runs (64 to 67 atoms): 36 to 148 s each on 16 vCPUs (AMD EPYC, Intel Xeon).", "rev-vdW-DF2 force constants of an adsorbate by finite differences in the DFT code (67 atoms): 537 s on 16 vCPUs (AMD EPYC)."]}